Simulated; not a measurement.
{"formula": "CsLa2CuSe4", "space_group": "Cmcm", "property": "spin–orbit splittings at the band edges", "method": {"name": "r²SCAN with spin–orbit coupling", "program": "dft", "known_error": "In our tests on 11 semiconductors with no atom heavier than tellurium, r²SCAN's split-off energies were typically 5% under the measured ones (in Carrier and Wei, arXiv:cond-mat/0403409), while its gaps are usually too narrow, and its spin splittings have had only one test against measurement (Sakano et al., arXiv:1205.3005)."}, "notes": ["The bands, and so the gap, were made self-consistent with spin–orbit coupling, with no atom moved.", "The crystal has an inversion, which with time reversal keeps every level twofold, so no band's spins are split.", "Coordinates of k are in the reciprocal axes of the conventional cell.", "The remaining notes are on the crystal's structure and ground state.", "r²SCAN+rVV10 puts Cu's and Ag's filled d levels too high, so such a compound's gap is typically 0.6 to 1.1 eV too narrow, and can close."], "structure": {"cell": {"a": 4.308, "b": 15.065, "c": 14.751}, "sites": [["Cs", "4c", 0, 0.104, 0.25], ["La", "8f", 0, 0.3652, 0.0601], ["Cu", "4c", 0, 0.834, 0.25], ["Se", "4a", 0, 0, 0], ["Se", "4c", 0, 0.4201, 0.25], ["Se", "8f", 0, 0.2599, 0.6133]], "relaxed_in": "r²SCAN+rVV10", "starting_structure": "a measured one from the Crystallography Open Database"}, "values": {"r²SCAN_gap_without_the_coupling_eV": 1.21, "r²SCAN_gap_with_the_coupling_eV": 1.2, "valence_top_at": "near k = (0, 1, 0.42)", "conduction_bottom_at": "zone-boundary point k = (0, 1, 0)", "valence_spin_splitting_meV": 0, "valence_spin_splitting_coefficient_α_eV_Å": 0, "conduction_spin_splitting_meV": 0, "conduction_spin_splitting_coefficient_α_eV_Å": 0}, "ground_state": {"method": "r²SCAN+rVV10", "program": "dft", "energy_above_hull_meV_per_atom": 0, "magnetic_order": "none"}, "notes_on_the_results": {"notes": ["Without the coupling, neither edge is a threefold level that lies clear of the other bands, so no split-off energy is given."]}, "run_times": {"this_property": ["r²SCAN single point, 2 runs (16 atoms): 20 s (24 k-points) and 42 s (80 k-points) on 4 vCPUs (AMD EPYC).", "r²SCAN single point with band energies (16 atoms, 24 k-points, bands at 60 k-points): 17 s on 16 vCPUs (AMD EPYC).", "r²SCAN single point with band energies, 2 runs (16 atoms, 24 k-points): 23 s (bands at 9 k-points) and 35 s (bands at 24 k-points) on 4 vCPUs (AMD EPYC).", "r²SCAN+SOC single point with band energies (16 atoms, 24 k-points, with a search for the band edges over many further k-points): 29 s on 16 vCPUs (AMD EPYC).", "Together these used 20 vCPU-minutes."]}}